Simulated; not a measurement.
{"formula": "UO2", "space_group": "Fm-3m", "property": "a structure, formation energy and energy above competing phases from up to four learned potentials", "method": {"name": "a look by learned potentials, starting from the crystal as relaxed in r²SCAN+U (U = 1 eV on uranium)", "program": "UPET 0.3.1; MACE 0.3.16; ASE 3.30", "run_in": "the learned potential PET-OMATPES", "as_run": ["Learned potentials relaxed the crystal again, with its symmetry kept, so the structure and all values here come from their relaxations and not from DFT's. They give no moments and no gap. This is PET-OMATPES's structure."], "in_general": "Up to four learned potentials, and not DFT, relax the crystal, its elements and its likeliest competing phases: PET-MAD 1.6 and PET-OMATPES, which learned r²SCAN, and PET-OMat and MACE-MPA-0, which learned PBE. The first that suits it gives the values. None has dispersion or tells magnetic orders apart. For nine in ten dense, nonmagnetic crystals, volume was within 1% of r²SCAN's, and energy above competing phases within 25 meV per atom. ASE relaxes each structure, and our own scripts compare their energies. A gas is taken as a solid, with a fixed correction to r²SCAN's gas in the potentials that learned that functional."}, "notes": ["potential | learned from | space group | volume (Å³ per atom) | formation energy (eV per atom) | height above the lowest mixture (meV per atom)", "PET-MAD is left out, since it didn't learn U soundly.", "PET-OMATPES learned plain r²SCAN, with no Hubbard U and no fitted references, so its energies aren't on the scale of a ground state in r²SCAN+U.", "Fixed settings of the potentials' relaxations of a crystal and its competing phases, unless a run says otherwise: BFGS moves the atoms and the cell together, in steps of up to 0.15 Å, until the forces are under 0.003 eV/Å or ten energies in a row lie within 0.04 meV per atom. It stops after 300 steps, or fewer in a cell of over 20 atoms, and has then settled only if its energy moved by under 2 meV per atom in the last fifth of those steps."], "structure": {"cell": {"a": 5.486}, "sites": [["U", "4a", 0, 0, 0], ["O", "8c", 0.25, 0.25, 0.25]], "relaxed_in": "r²SCAN+U (U = 1 eV on uranium)", "starting_structure": "a measured one from the Crystallography Open Database"}, "values": {"volume_in_a_learned_potential_at_its_own_relaxed_structure_in_Å³_per_atom": 13.49, "formation_energy_in_a_learned_potential_at_its_own_relaxed_structures_in_eV_per_atom": -3.691, "energy_above_competing_phases_in_a_learned_potential_at_its_own_relaxed_structures_in_meV_per_atom": -106}, "notes_on_the_results": {"notes": ["Learned potentials relaxed the crystal again, with its symmetry kept, so the structure and all values here come from their relaxations and not from DFT's. They give no moments and no gap. This is PET-OMATPES's structure.", "Relaxed UO₂: space group Fm-3m, 3 atoms in the primitive cell, 13.49 Å³ per atom, 11.08 g/cm³", "{\"group\": \"Fm-3m\", \"cell\": {\"a\": 5.45}, \"sites\": [[\"U\", \"4a\", 0, 0, 0], [\"O\", \"8c\", 0.25, 0.25, 0.25]]}", "Neighbours: U has 8 O at 2.36 Å [UO₈ cube]. O has 4 U at 2.36 Å. The shortest U–U distance is 3.85 Å.", "PET-OMATPES | r²SCAN | Fm-3m | 13.49 | −3.691 | −106", "PET-OMat | PBE | Fm-3m | 13.27 | −3.287 | −98", "MACE-MPA-0 | PBE | Fm-3m | 13.19 | −3.222 | −106", "Each potential's energies are on its own scale. It relaxed the elements too, and the listed phases that were likeliest to compete: 8 compounds of other formulas. In PET-OMATPES the energy above these competing phases is −106 meV per atom, which is the height above the mixture.", "In each potential, the lowest mixture is 73% U₁₃O₂₄ (structure by analogy, space group P1) and 27% U₂O₅ (structure by analogy, space group C2/c), by atoms.", "Relaxing the crystal took 3 steps in PET-OMATPES (from PET-OMat's result), 3 steps in PET-OMat and 3 steps in MACE-MPA-0."]}, "run_times": {"this_calculation": ["The learned potentials MACE-MPA-0, PET-OMat and PET-OMATPES, relaxation in each, 13 runs: from 13 s (3 atoms) to 60 s (48 atoms) on 4 vCPUs (AMD EPYC), summing to 7.6 min.", "The learned potentials MACE-MPA-0, PET-MAD, PET-OMat and PET-OMATPES, relaxation in each (8 atoms): 48 s on 4 vCPUs (AMD EPYC).", "Together these used 34 vCPU-minutes."]}}